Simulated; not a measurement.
{"title": "Co-reactant's ligand exchange, on α-cristobalite SiO₂(101) with 4.9 single silanols per nm²: first SiH₂(NHtBu)₂ binds at O–H and loses NHtBu as tBuNH₂; and in this step H₂O replaces the grafted group's NHtBu with OH, releasing tBuNH₂", "sort": "co-reactant's ligand exchange", "process": "Steps of this sort occur in a co-reactant's half-cycle of atomic layer deposition. These molecules and this surface are one of many combinations that were calculated for comparison, and need not be a working process.", "equation": "O–SiH₂(NHtBu)* + H₂O → O–SiH₂(OH)* + tBuNH₂", "notation": "A star marks what is bound to the surface. The atoms before a grafted atom count the surface's hydrogens that its ligands have taken, and it may be bonded to more. NHtBu is tert-butylamido.", "surface": "α-cristobalite SiO₂(101) with 4.9 single silanols per nm², carrying the product of O–H* + SiH₂(NHtBu)₂ → O–SiH₂(NHtBu)* + tBuNH₂. Its Si atom is bonded to one O of the face's own", "molecules": ["SiH₂(NHtBu)₂, bis(tert-butylamino)silane (BTBAS)", "H₂O, water", "tBuNH₂, tert-butylamine"], "series": [{"series": "on several surfaces: first SiH₂(NHtBu)₂ binds at X–H and loses NHtBu as tBuNH₂; and in this step H₂O replaces the grafted group's NHtBu with OH, releasing tBuNH₂", "what_changes": "the surface", "here": "α-cristobalite SiO₂(101) with 4.9 single silanols per nm²"}, {"series": "on α-cristobalite SiO₂(101) with 4.9 single silanols per nm²: first SiH₂L₂ binds at O–H and loses L as HL; and in this step H₂O replaces the grafted group's L with OH, releasing HL", "what_changes": "the ligand L", "here": "NHtBu"}, {"series": "on α-cristobalite SiO₂(101) with 4.9 single silanols per nm²: first SiH₂(NHtBu)₂ binds at O–H and loses NHtBu as tBuNH₂; and in this step H₂O replaces the grafted group's L with OH, releasing HL", "what_changes": "which ligand L reacts", "here": "NHtBu"}, {"series": "on α-cristobalite SiO₂(101) with 4.9 single silanols per nm²: first SiH₂(NHtBu)₂ binds at O–H and loses NHtBu as tBuNH₂; and in this step HY replaces the grafted group's NHtBu with Y, releasing tBuNH₂", "what_changes": "the molecule HY", "here": "H₂O"}, {"series": "on α-cristobalite SiO₂(101) with 4.9 single silanols per nm²: first SiH₂(NHtBu)₂ binds at O–H and loses NHtBu as tBuNH₂; and in this step H₂O replaces the grafted group's NHtBu with OH, releasing tBuNH₂, with or without a helper, whose own adsorption counts in energies from the gas", "what_changes": "the helping molecule", "here": "none"}], "method": {"slab": "The slab was cut from the bulk crystal, with two sheets of tetrahedra. Its lowest layers are held at the bulk's places, and their cut bonds are capped with H. Its top was annealed with the learned potential PET-MAD-S 1.6, and r²SCAN+rVV10 then chose among several forms. The cell has r²SCAN+rVV10's own lattice constants. For this record DFT relaxed all but the 40 held atoms of the slab's 129 (Si₃₃C₄H₂₇NO₆₄), in a periodic cell of 12.86 by 12.86 Å at 99° (1.63 nm²) that is 25 Å high.", "dft": "Plane-wave PAW DFT in our DFT code, with a cutoff of 540 eV (around which the plane waves fade out), the Γ point alone, Gaussian smearing of 0.01 eV and a dipole correction. Each gas is one molecule in a box, at the same cutoff. Structures were converged on r²SCAN+rVV10's own forces, to 0.03 eV/Å unless a doubt says otherwise, by our optimiser, in which a learned potential only chooses the next point. Each energy is then a single point with a search for lower electronic states, magnetic ones included. The values in HSE06-D3(BJ), rev-vdW-DF2, RPBE and ωB97M-V are such single points on r²SCAN+rVV10's structures, and not those methods' own minima or saddles. RPBE has no dispersion term, so can put a state that dispersion binds, as it does a large adsorbed molecule, far too high.", "search": "Paths were searched with the potential PET-MAD (PET-MAD-S 1.6, learned from r²SCAN without spin), with D3(BJ) added. From 3 choices of reacting atoms it relaxed 233 poses with the bonds half made, tried to climb from 28 of them to saddles, and drove the bonds from 20 other starts, and found 38 paths, repeats included. The choices were of these sorts: at the grafted Si, with the molecule's hydrogen going straight to the NHtBu; at the grafted Si, with the molecule's proton passed on by an OH bonded to one Si. A second learned potential made 139 further searches for saddles and relaxed 200 poses of the adsorbed gas. 5 of the lowest paths were then tried in DFT. The record gives one that runs downhill from the gas if there is one, and otherwise the lowest, preferring those without side reactions. Each saddle has a negative curvature in DFT, and was followed down on both sides. A lower path, or another reaction altogether, may exist. Any barrier between the gas and the path's start wasn't searched for in DFT.", "clusters": "A value “on a cluster” is the slab's in ωB97M-V, plus the named method's less ωB97M-V's on C4H19NO3Si2, which is cut from each structure around the reacting atoms, with H on its 4 cut bonds. A gas is its own cluster. Those runs are our DFT code's, all-electron and scalar-relativistic, with the functionals in x2c-TZVPPall with added diffuse functions, and with no counterpoise correction. CCSD(T) is on restricted Hartree–Fock orbitals, with a frozen core and frozen natural orbitals, in x2c-TZVPPall, and MP2 adds the step to x2c-QZVPPall with diffuse functions, without extrapolating. Whatever the cluster leaves out, such as most of a molecule's binding by dispersion, stays the hybrid's. As a test of the cut, the change from r²SCAN+rVV10 to ωB97M-V in the reaction energy differs by 0.04 eV between cluster and slab, or 11% of that value.", "zero_point_terms": "They are harmonic, from the vibrations of 13 atoms at and around the reacting bonds, with all the others held. Each is for r²SCAN+rVV10's own states, and needn't suit a method whose value is between others. None is given for a value whose free molecule isn't wholly among those atoms.", "warnings": "The optimiser's points go through the program's interface for dynamics, which can warn of a trajectory's energy whenever the search jumps to an unrelated structure. A real change of electronic state at a given structure shows against its single point, and is then listed as a doubt."}, "known_errors": ["This sort of step missed our check against measurements. Against 4 measured apparent activation energies, of silanes with silica's OH and of water with Al–CH₃, with zero-point terms added, r²SCAN+rVV10 was off by 0.27 eV on average (31% of their mean size), and too low in 2. On the same structures the error was 0.26 eV (30%) in HSE06-D3(BJ), 0.28 eV (33%) in rev-vdW-DF2, 0.48 eV (56%) in RPBE. Of 5 differences over 0.3 eV between those cases, r²SCAN+rVV10 had the right sign in 3, and was off by 0.45 eV (55%) on average. One reference was measured in supercritical CO₂, and one is our slope through two measured rates. No barrier of a metal precursor, or on a nitride, was checked. As a rough test of energies, one molecule's ligand exchanges in r²SCAN+rVV10 released this share of a whole cycle's measured heat, which includes the film's condensation: 72% for Al₂O₃.", "In 97 random steps of this kind, searched with one potential, a second search with twice the tries found a path more than 0.1 eV lower, or one with no barrier, in 16, where barriers averaged 0.9 eV. Three slower ones hadn't ended, and neither search can find a mechanism that wasn't among its routes.", "On our structures, mostly of non-metals, VASP's single points repeated 133 of r²SCAN+rVV10's barriers to 0.008 eV on average (1% of their mean size), and 159 reaction energies to 0.012 eV (1%). A finer k-mesh moved such values by under 0.01 eV on average (under 1%), and by 0.17 eV at most.", "Energies are electronic ones, extrapolated to no smearing, with no zero-point, thermal or entropy terms and no spin–orbit coupling. They hold for this slab and coverage, and the slab's size wasn't varied for this case."], "doubts": ["Some of these results are doubtful; see the notes after them."], "reacting_bonds": {"site_and_mechanism": "at the grafted Si, with the molecule's proton passed on by an OH bonded to one Si", "bonds_to_form": ["Si112–O130", "H131–O98", "H101–N119"], "bonds_to_break": ["O130–H131", "O98–H101"], "bonds_free_to_break_or_stay": ["Si112–N119"]}, "outcome": "Two saddles were found on the path. The path's largest rise is from the path's end to the products apart.", "values": [{"quantity": "barrier, for a part of the step", "definition": "The energy of saddle 1 less that of the adsorbed complex. It's the path's largest rise from a minimum to a later saddle. The path itself starts 0.18 eV above the latter, and no barrier between those two was calculated.", "eV": {"r²SCAN+rVV10": 0.52, "CCSD(T) on a cluster": 0.66, "HSE06-D3(BJ)": 0.64, "rev-vdW-DF2": 0.54, "RPBE": 0.74, "ωB97M-V": 0.59}, "agreement": "The slab's 4 methods with dispersion span 0.12 eV, or 23% of r²SCAN+rVV10's value.", "zero_point_term_to_add_eV": {"r²SCAN+rVV10": 0.0}}, {"quantity": "saddle's energy from the gas, for a part of the step", "definition": "The energy of saddle 1 less that of the reactants apart. It's negative where the saddle lies below the gas's level.", "eV": {"r²SCAN+rVV10": -0.25, "CCSD(T) on a cluster": -0.02, "HSE06-D3(BJ)": -0.12, "rev-vdW-DF2": -0.18, "RPBE": 0.38, "ωB97M-V": -0.09}, "agreement": "The slab's 4 methods with dispersion agree on the sign, and span 0.16 eV, or 64% of r²SCAN+rVV10's value. RPBE, without dispersion, has the opposite sign to r²SCAN+rVV10.", "zero_point_term_to_add_eV": {"r²SCAN+rVV10": 0.1}}, {"quantity": "reverse barrier, for a part of the step", "definition": "The energy of saddle 1 less that of the path's end. It's the largest such rise on the way back from the path's end.", "eV": {"r²SCAN+rVV10": 0.99, "CCSD(T) on a cluster": 1.09, "HSE06-D3(BJ)": 1.05, "rev-vdW-DF2": 1.02, "RPBE": 1.34, "ωB97M-V": 1.02}, "agreement": "The slab's 4 methods with dispersion span 0.06 eV, or 6% of r²SCAN+rVV10's value.", "zero_point_term_to_add_eV": {"r²SCAN+rVV10": -0.01}}, {"quantity": "largest rise", "definition": "Each method's own largest rise from one state to a later one, between the reactants and the products, among the states that it calculated. In r²SCAN+rVV10 it's from the path's end to the products apart.", "eV": {"r²SCAN+rVV10": 0.89, "CCSD(T) on a cluster": 0.79, "HSE06-D3(BJ)": 0.9, "rev-vdW-DF2": 0.89, "RPBE": 0.74, "ωB97M-V": 0.79}, "agreement": "The slab's 4 methods with dispersion span 0.11 eV, or 12% of r²SCAN+rVV10's value."}, {"quantity": "adsorption energy", "definition": "The energy of the adsorbed complex less that of the reactants apart. It's negative where the gas binds, before it reacts. Only places near the reacting sites were searched.", "eV": {"r²SCAN+rVV10": -0.76, "CCSD(T) on a cluster": -0.69, "HSE06-D3(BJ)": -0.75, "rev-vdW-DF2": -0.72, "RPBE": -0.36, "ωB97M-V": -0.68}, "agreement": "The slab's 4 methods with dispersion agree on the sign, and span 0.08 eV, or 11% of r²SCAN+rVV10's value. RPBE, without dispersion, has the same sign as r²SCAN+rVV10.", "zero_point_term_to_add_eV": {"r²SCAN+rVV10": 0.1}}, {"quantity": "reaction energy", "definition": "The energy of the products apart less that of the reactants apart. It's negative where the step releases energy. The surface after was relaxed from this path's end, and may not be in its lowest form.", "eV": {"r²SCAN+rVV10": -0.34, "CCSD(T) on a cluster": -0.32, "HSE06-D3(BJ)": -0.27, "rev-vdW-DF2": -0.31, "RPBE": -0.69, "ωB97M-V": -0.32}, "agreement": "The slab's 4 methods with dispersion agree on the sign, and span 0.07 eV, or 21% of r²SCAN+rVV10's value. RPBE, without dispersion, has the same sign as r²SCAN+rVV10."}, {"quantity": "reaction energy before anything leaves", "definition": "The energy of the path's end less that of the reactants apart.", "eV": {"r²SCAN+rVV10": -1.24, "CCSD(T) on a cluster": -1.11, "HSE06-D3(BJ)": -1.17, "rev-vdW-DF2": -1.19, "RPBE": -0.95, "ωB97M-V": -1.11}, "agreement": "The slab's 4 methods with dispersion agree on the sign, and span 0.13 eV, or 10% of r²SCAN+rVV10's value. RPBE, without dispersion, has the same sign as r²SCAN+rVV10.", "zero_point_term_to_add_eV": {"r²SCAN+rVV10": 0.11}}, {"quantity": "desorption energy of what leaves", "definition": "The energy of the products apart less that of the path's end. It includes the surface's relaxation afterwards, and no barrier to it was searched for.", "eV": {"r²SCAN+rVV10": 0.89, "CCSD(T) on a cluster": 0.79, "HSE06-D3(BJ)": 0.9, "rev-vdW-DF2": 0.89, "RPBE": 0.26, "ωB97M-V": 0.79}, "agreement": "The slab's 4 methods with dispersion agree on the sign, and span 0.11 eV, or 12% of r²SCAN+rVV10's value. RPBE, without dispersion, has the same sign as r²SCAN+rVV10."}], "notes": ["Where two minima follow each other on the path, the saddle between them wasn't located. They can differ in conformation or in bonding.", "A separate search over sites and conformers found no product of this equation alone that lies more than 0.05 eV below this path's.", "No rate is given, since the barrier or the vibrations that were calculated don't support one."], "states": {"about": "All of these are r²SCAN+rVV10's, unless a key names another method. An atom's number is its place in the cell, and a bonded neighbour is any atom within about 1.3 times the sum of the covalent radii, which at a saddle can be a mere contact. Energies count from the surface before the step, with any arriving gas far away. An imaginary wavenumber is from DFT's curvature along a direction that the optimiser's model gave, so its size is a lower limit. Stiff vibrations are the harmonic ones above 1300 cm⁻¹, of the atoms around the reacting bonds alone. A slab's gap and edges are those of the whole thin slab at its k-points, surface states and underside included, so they aren't the material's own. Where a molecule has no bound empty level, its LUMO is a state of its box. The dipole is the whole cell's, and is positive where its positive end is on top.", "in_order": [{"state": "the surface before the step", "is": "a minimum", "lengths_Å": {"H101–N119": 1.7, "O98–H101": 1.01, "Si112–N119": 1.74}, "stiff_vibrations_per_cm": [1400, 2214, 2223, 2801, 3417], "bonded_neighbours_Å": {"O98": "H101 1.01, Si74 1.61", "H101": "O98 1.01", "Si112": "H114 1.48, H113 1.48, O104 1.63, N119 1.74", "N119": "H129 1.02, C116 1.49, Si112 1.74"}, "bader_charges_e": {"O98": -1.52, "H101": 0.62, "Si112": 3.06, "N119": -1.55}, "gap_eV": {"r²SCAN+rVV10": 5.26, "HSE06-D3(BJ)": 6.12}, "band_edges_from_the_vacuum_eV": {"r²SCAN+rVV10": {"highest_filled": -6.43, "lowest_empty": -1.17}, "HSE06-D3(BJ)": {"highest_filled": -7.11, "lowest_empty": -0.99}}, "dipole_e_Å": 0.28}, {"state": "the arriving gas", "is": "a molecule of H₂O", "lengths_Å": {"O130–H131": 0.96}, "stiff_vibrations_per_cm": [1642, 3811, 3913], "bonded_neighbours_Å": {"O130": "H131 0.96, H132 0.96", "H131": "O130 0.96"}, "bader_charges_e": {"O130": -1.13, "H131": 0.57}, "homo_lumo_gap_eV": {"r²SCAN+rVV10": 7.22, "HSE06-D3(BJ)": 7.97}}, {"state": "the adsorbed complex", "is": "a minimum off the path, the lowest that was found with the gas whole, which may lie at another site", "energy_eV": -0.76, "lengths_Å": {"O130–H131": 0.99, "H131–O98": 1.71, "O130–H109": 1.77}, "bonded_neighbours_Å": {"O98": "H101 1.03, Si74 1.62", "H109": "O105 0.97", "O130": "H132 0.96, H131 0.99", "H131": "O130 0.99"}, "bader_charges_e": {"O98": -1.51, "H109": 0.65, "O130": -1.22, "H131": 0.65, "sum over the atoms from the gas": 0.02}, "gap_eV": {"r²SCAN+rVV10": 5.52, "HSE06-D3(BJ)": 6.29}, "dipole_e_Å": 0.53}, {"state": "the path's start", "is": "a minimum", "energy_eV": -0.58, "lengths_Å": {"Si112–O130": 3.38, "H131–O98": 1.7, "H101–N119": 1.62, "O130–H131": 0.98, "O98–H101": 1.03, "Si112–N119": 1.75}}, {"state": "intermediate 1", "is": "a minimum", "energy_eV": -0.5, "lengths_Å": {"Si112–O130": 3.36, "H131–O98": 1.53, "H101–N119": 1.14, "O130–H131": 1.01, "O98–H101": 1.41, "Si112–N119": 1.8}}, {"state": "saddle 1", "is": "a saddle", "energy_eV": -0.25, "lengths_Å": {"Si112–O130": 2.2, "H131–O98": 1.27, "H101–N119": 1.05, "O130–H131": 1.13, "O98–H101": 1.69, "Si112–N119": 1.85}, "angles_deg": {"H131–O130–Si112": 108, "N119–Si112–O130": 84, "O130–H131–O98": 169, "H101–O98–H131": 75, "O98–H101–N119": 165, "Si112–N119–H101": 109}, "imaginary_wavenumber_per_cm": 198, "bonded_neighbours_Å": {"O98": "Si74 1.58", "H101": "N119 1.05", "Si112": "H113 1.48, H114 1.50, O104 1.62, O130 2.20, N119 1.85", "N119": "H129 1.03, H101 1.05, C116 1.52, Si112 1.85", "O130": "H132 0.96, H131 1.13, Si112 2.20", "H131": "O130 1.13"}, "bader_charges_e": {"O98": -1.56, "H101": 0.5, "Si112": 3.07, "N119": -1.4, "O130": -1.26, "H131": 0.65}, "gap_eV": {"r²SCAN+rVV10": 5.83, "HSE06-D3(BJ)": 6.65}, "dipole_e_Å": 0.63}, {"state": "intermediate 2", "is": "a minimum", "energy_eV": -0.44, "lengths_Å": {"Si112–O130": 1.83, "H131–O98": 1.01, "H101–N119": 1.03, "O130–H131": 1.57, "O98–H101": 1.98, "Si112–N119": 1.91}}, {"state": "intermediate 3", "is": "a minimum", "energy_eV": -0.66, "lengths_Å": {"Si112–O130": 1.71, "H131–O98": 0.98, "H101–N119": 1.02, "O130–H131": 1.73, "O98–H101": 2.17, "Si112–N119": 2.1}}, {"state": "saddle 2", "is": "a saddle", "energy_eV": -0.61, "lengths_Å": {"Si112–O130": 1.71, "H131–O98": 0.98, "H101–N119": 1.02, "O130–H131": 1.71, "O98–H101": 2.15, "Si112–N119": 2.19}, "angles_deg": {"H131–O130–Si112": 120, "N119–Si112–O130": 85, "O130–H131–O98": 168, "H101–O98–H131": 70, "O98–H101–N119": 152, "Si112–N119–H101": 105}, "imaginary_wavenumber_per_cm": 204, "stiff_vibrations_per_cm": [1346, 1646, 2050, 2192, 3401, 3427, 3469, 3828], "bonded_neighbours_Å": {"O98": "H131 0.98, Si74 1.61", "H101": "N119 1.02", "Si112": "H114 1.48, H113 1.51, O104 1.66, O130 1.71, N119 2.19", "N119": "H101 1.02, H129 1.02, C116 1.50, Si112 2.19", "O130": "H132 0.96, Si112 1.71", "H131": "O98 0.98"}, "bader_charges_e": {"O98": -1.51, "H101": 0.39, "Si112": 3.1, "N119": -1.16, "O130": -1.41, "H131": 0.66}, "gap_eV": {"r²SCAN+rVV10": 5.15, "HSE06-D3(BJ)": 5.92}, "dipole_e_Å": 0.32}, {"state": "the path's end", "is": "a minimum", "energy_eV": -1.24, "lengths_Å": {"Si112–O130": 1.62, "H131–O98": 1.0, "H101–N119": 1.02, "O130–H131": 1.6, "O98–H101": 3.79, "Si112–N119": 3.67}, "bonded_neighbours_Å": {"O98": "H131 1.00, Si74 1.61", "H101": "N119 1.02", "Si112": "H113 1.48, H114 1.48, O130 1.62, O104 1.63", "N119": "H101 1.02, H129 1.02, C116 1.49", "O130": "H132 1.07, Si112 1.62", "H131": "O98 1.00"}, "bader_charges_e": {"O98": -1.52, "H101": 0.38, "Si112": 3.1, "N119": -1.09, "O130": -1.52, "H131": 0.67}, "gap_eV": {"r²SCAN+rVV10": 5.46, "HSE06-D3(BJ)": 6.37}, "dipole_e_Å": 0.14}, {"state": "the surface after the step", "is": "a minimum", "lengths_Å": {"Si112–O130": 1.65, "H131–O98": 0.98, "O130–H131": 1.8}, "stiff_vibrations_per_cm": [2246, 2267, 3457, 3647], "bonded_neighbours_Å": {"O98": "H131 0.98, Si74 1.62", "Si112": "H113 1.47, H114 1.48, O104 1.62, O130 1.65", "O130": "H132 0.97, Si112 1.65", "H131": "O98 0.98"}, "bader_charges_e": {"O98": -1.49, "Si112": 3.1, "O130": -1.46, "H131": 0.65}, "gap_eV": {"r²SCAN+rVV10": 6.58, "HSE06-D3(BJ)": 7.51}, "band_edges_from_the_vacuum_eV": {"r²SCAN+rVV10": {"highest_filled": -8.08, "lowest_empty": -1.5}, "HSE06-D3(BJ)": {"highest_filled": -8.81, "lowest_empty": -1.3}}, "dipole_e_Å": -0.04}, {"state": "the leaving gas", "is": "a molecule of C₄H₁₁N", "lengths_Å": {"H101–N119": 1.02}, "stiff_vibrations_per_cm": [1644, 3463, 3539], "bonded_neighbours_Å": {"H101": "N119 1.02", "N119": "H129 1.02, H101 1.02, C116 1.47"}, "bader_charges_e": {"H101": 0.33, "N119": -1.03}, "homo_lumo_gap_eV": {"r²SCAN+rVV10": 5.49, "HSE06-D3(BJ)": 5.94}}]}, "structures": {"about": "Positions in Å of the reacting groups and the atoms that hold them, with the vacuum along +z. The slab is periodic in its plane, so two bonded atoms may be printed a cell apart. The minima and saddles are r²SCAN+rVV10's.", "the path's start": "Si74 1.22 10.59 12.43; O98 1.44 11.04 13.96; H101 2.17 10.53 14.48; O104 4.90 11.68 14.23; Si112 4.69 10.87 15.62; H113 4.42 11.78 16.74; H114 5.93 10.10 15.88; C115 3.64 8.46 17.45; C116 2.62 9.12 16.52; C117 1.78 10.14 17.28; C118 1.71 8.05 15.91; N119 3.31 9.81 15.38; H120 3.13 7.91 18.25; H121 4.27 7.77 16.90; H122 4.28 9.21 17.93; H123 1.02 10.58 16.63; H124 1.26 9.65 18.11; H125 2.40 10.93 17.71; H126 1.17 7.52 16.69; H127 2.30 7.32 15.35; H128 0.99 8.50 15.23; H129 3.63 9.09 14.74; O130 2.17 13.13 15.48; H131 1.84 12.40 14.91; H132 1.82 12.95 16.36", "saddle 1": "Si74 1.18 10.60 12.42; O98 1.26 11.10 13.92; H101 2.42 10.17 14.74; O104 4.92 11.72 14.26; Si112 4.38 11.20 15.69; H113 4.23 11.99 16.93; H114 5.52 10.31 16.07; C115 3.59 8.51 17.43; C116 2.52 9.06 16.50; C117 1.58 10.01 17.23; C118 1.73 7.93 15.85; N119 3.19 9.82 15.37; H120 3.12 7.91 18.20; H121 4.29 7.87 16.88; H122 4.16 9.31 17.91; H123 0.85 10.44 16.54; H124 1.04 9.46 18.00; H125 2.13 10.82 17.72; H126 1.22 7.34 16.61; H127 2.39 7.26 15.29; H128 0.98 8.33 15.16; H129 3.74 9.14 14.82; O130 2.66 12.51 15.26; H131 1.96 11.94 14.58; H132 2.20 12.62 16.10", "saddle 2": "Si74 1.12 10.60 12.39; O98 0.96 11.08 13.92; H101 2.66 10.09 14.77; O104 4.85 11.64 14.21; Si112 4.18 12.05 15.67; H113 4.74 13.45 15.77; H114 4.67 11.52 16.96; C115 4.07 8.66 17.39; C116 2.89 9.16 16.57; C117 1.94 9.99 17.43; C118 2.14 7.97 15.96; N119 3.41 10.01 15.46; H120 3.72 8.02 18.20; H121 4.75 8.07 16.77; H122 4.63 9.49 17.82; H123 1.12 10.38 16.82; H124 1.51 9.37 18.22; H125 2.46 10.82 17.90; H126 1.76 7.31 16.74; H127 2.80 7.39 15.31; H128 1.29 8.32 15.37; H129 4.14 9.49 14.98; O130 2.54 12.53 15.51; H131 1.51 11.72 14.42; H132 2.18 12.94 16.30", "the path's end": "Si74 1.17 10.67 12.38; O98 1.24 11.46 13.78; H101 1.75 7.86 14.87; O104 4.92 11.58 14.21; Si112 4.32 11.27 15.70; H113 4.21 12.56 16.41; H114 5.28 10.36 16.37; C115 3.81 7.44 17.43; C116 2.57 7.13 16.60; C117 1.30 7.41 17.41; C118 2.59 5.68 16.12; N119 2.57 8.05 15.44; H120 3.87 6.78 18.30; H121 4.72 7.30 16.83; H122 3.80 8.48 17.78; H123 0.41 7.20 16.81; H124 1.27 6.78 18.30; H125 1.27 8.46 17.72; H126 2.60 4.99 16.96; H127 3.48 5.49 15.52; H128 1.71 5.47 15.51; H129 3.38 7.85 14.86; O130 2.84 10.59 15.64; H131 1.82 11.11 14.53; H132 2.73 9.53 15.63"}, "notes_on_the_results": {"doubts": ["O98–H101 parted between the path's start and intermediate 1, where no saddle was located, so the saddles given are those of other parts of the step."]}, "run_times": ["search for the lowest product with the learned potential PET-MAD and D3(BJ), 2 runs (132 to 145 atoms): 511 to 534 s each on 16 vCPUs (Intel Xeon).", "first guesses at the step's saddles with the learned potential PET-MAD and D3(BJ), 2 runs (132 to 145 atoms): 444 to 511 s each on 16 vCPUs (AMD EPYC).", "relaxations with a learned potential, and not DFT, 3 runs (116 to 132 atoms): 24 to 70 s each on one shared H100.", "checks of the proposed structures with the learned potential PET-MAD and D3(BJ), 3 runs (132 to 145 atoms): 62 to 531 s each on 8 vCPUs (AMD EPYC, Intel Xeon).", "r²SCAN+rVV10 relaxation in our DFT code, with the learned potential PET-MAD choosing the steps, 15 runs (112 to 132 atoms): 32 to 84 s each on 16 vCPUs (AMD EPYC).", "r²SCAN+rVV10 single point in our DFT code, with a search for lower electronic states, 22 runs (112 to 132 atoms): 43 to 83 s each on 16 vCPUs (AMD EPYC).", "r²SCAN+rVV10 relaxation of a molecule in our DFT code, with the learned potential PET-MAD choosing the steps (33 atoms): 33 s on 16 vCPUs (AMD EPYC).", "r²SCAN+rVV10 single point of a molecule in our DFT code, with a search for lower electronic states (33 atoms): 30 s on 16 vCPUs (AMD EPYC).", "search for the step's paths with the learned potential PET-MAD and D3(BJ) (132 atoms): 3,131 s on 16 vCPUs (Intel Xeon).", "searches for saddles and their ends with a learned potential, and not DFT, 3 runs (132 atoms): 20 to 420 s each on one shared H100.", "turning groups about their bonds, with no energies: 2 s on 4 vCPUs (AMD EPYC).", "r²SCAN+rVV10 relaxation of a molecule in our DFT code, with the learned potential PET-MAD choosing the steps, 3 runs (3 to 16 atoms): 12 to 37 s each on 8 vCPUs (AMD EPYC).", "r²SCAN+rVV10 single point of a molecule in our DFT code, with a search for lower electronic states, 3 runs (3 to 16 atoms): 15 to 42 s each on 8 vCPUs (AMD EPYC).", "r²SCAN+rVV10 search for saddles and their ends in our DFT code, with the learned potential PET-MAD choosing the steps, 2 runs (132 atoms): 912 to 1,714 s each on 16 vCPUs (AMD EPYC).", "rev-vdW-DF2 single point of a molecule in our DFT code, with a search for lower electronic states, 2 runs (3 to 16 atoms): 11 to 18 s each on 8 vCPUs (AMD EPYC).", "RPBE single point of a molecule in our DFT code, with a search for lower electronic states, 2 runs (3 to 16 atoms): 6 to 16 s each on 8 vCPUs (AMD EPYC, Intel Xeon).", "HSE06-D3(BJ) single point of a molecule in our DFT code, with a search for lower electronic states, 2 runs (3 to 16 atoms): 12 to 33 s each on 8 vCPUs (AMD EPYC, Intel Xeon).", "ωB97M-V single point of a molecule in our DFT code, with a search for lower electronic states, 2 runs (3 to 16 atoms): 34 to 59 s each on 8 vCPUs (AMD EPYC).", "rev-vdW-DF2 single point in our DFT code, with a search for lower electronic states (129 atoms): 53 s on 16 vCPUs (AMD EPYC).", "RPBE single point in our DFT code, with a search for lower electronic states (129 atoms): 42 s on 16 vCPUs (AMD EPYC).", "HSE06-D3(BJ) single point in our DFT code, with a search for lower electronic states (129 atoms): 13 s on one H200.", "ωB97M-V single point in our DFT code, with a search for lower electronic states (129 atoms): 36 s on one H200.", "rev-vdW-DF2 single points on 5 structures in our DFT code, with a search for lower electronic states (132 atoms): 216 s on 16 vCPUs (AMD EPYC).", "RPBE single points on 5 structures in our DFT code, with a search for lower electronic states (132 atoms): 120 s on 16 vCPUs (AMD EPYC).", "HSE06-D3(BJ) single points on 5 structures in our DFT code, with a search for lower electronic states (132 atoms): 65 s on one H200.", "ωB97M-V single points on 5 structures in our DFT code, with a search for lower electronic states (132 atoms): 150 s on one H200.", "r²SCAN+rVV10 force constants by finite differences in our DFT code, 6 runs (116 to 132 atoms): 456 to 834 s each on 16 vCPUs (AMD EPYC).", "r²SCAN+rVV10 force constants by finite differences in our DFT code, 2 runs (3 to 16 atoms): 35 to 122 s each on 8 vCPUs (AMD EPYC).", "single points of a molecule or a capped cluster in HSE06-D3(BJ), ωB97M-V, r²SCAN+rVV10, in a triple-zeta basis, in our DFT code, 8 runs (3 to 29 atoms): 4 to 33 s each on 8 vCPUs (AMD EPYC, Intel Xeon).", "CCSD(T) of a molecule or a capped cluster in a triple-zeta basis, with MP2 in a quadruple-zeta one, in our DFT code (26 atoms): 246 s on 16 vCPUs (AMD EPYC).", "CCSD(T) of a molecule or a capped cluster in a triple-zeta basis, with MP2 in a quadruple-zeta one, in our DFT code, 3 runs (3 to 16 atoms): 4 to 69 s each on 8 vCPUs (AMD EPYC, Intel Xeon).", "CCSD(T) of a molecule or a capped cluster in a triple-zeta basis, with MP2 in a quadruple-zeta one, in our DFT code, 4 runs (29 atoms): 148 to 171 s each on 32 vCPUs (AMD EPYC)."]}